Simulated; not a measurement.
{"formula": "Na2Mn2(C2O4)(SO3)2·2H2O", "space_group": "C2/c", "property": "magnetic ordering temperature, exchange couplings and magnons", "method": {"name": "r²SCAN+U+rVV10 (U = 1.7 eV on Mn) fit to collinear orders' energies, with a classical Monte Carlo", "program": "The DFT code and UppASD 6.0.2", "known_error": "On oxides and fluorides with a U it was mostly too low, and came within a quarter of the measured ordering temperature for 7 of 9 in our first test but only 1 of 11 in a second, where it gave 0.1 to 2 times the measured one, and it was far too high for a ferromagnetic iodide."}, "notes": ["These values belong to the calculated collinear order, which may well not be the real one, and another order would have others.", "The couplings are from the energies of collinear orders, with the relaxed crystal held. 12 runs were made, in cells of up to 96 atoms. The k-meshes have 12 to 24 points.", "The model leaves out anisotropy, which can hold a collinear order against a small gain.", "The Curie–Weiss temperature is much rougher than an ordering temperature, and can have the wrong sign where couplings compete.", "A coupling's neighbours are the number of such pairs that an atom of its first site has, on average.", "With the same couplings, quantum spins S would have mean-field and Curie–Weiss temperatures (S + 1)/S times as large as these classical ones.", "With a U the couplings and magnons may still be too strong. Classical spins order too low, which can hide that in the temperature.", "The remaining notes are on the crystal's structure and ground state.", "In our tests on oxides of divalent Mn or Ni, the gap in r²SCAN with a U was mostly too narrow, by up to 1.8 eV.", "r²SCAN+U+rVV10 can choose the wrong magnetic order, or give one to a crystal that really has none."], "caution": "Some of these results are doubtful; see the notes after them.", "values": {"neel_temperature_K": null, "mean_field_temperature_K": null, "curie_weiss_temperature_K": -17, "model_keeps_the_order": false, "magnon_bandwidth_meV": null, "mean_spins_with_what_they_induce_μB": {"Mn": 5.0}, "chief_couplings": [{"pair": "Mn–Mn", "distance_Å": 3.48, "neighbours": 1, "spins": "parallel", "J_meV": 0.07}, {"pair": "Mn–Mn", "distance_Å": 5.11, "neighbours": 2, "spins": "half opposed", "J_meV": -0.16}, {"pair": "Mn–Mn", "distance_Å": 5.34, "neighbours": 1, "spins": "opposed", "J_meV": -0.79}, {"pair": "Mn–Mn", "distance_Å": 5.74, "neighbours": 1, "spins": "opposed", "J_meV": -2.25}, {"pair": "Mn–Mn", "distance_Å": 5.84, "neighbours": 2, "spins": "half opposed", "J_meV": -0.42}, {"pair": "Mn–Mn", "distance_Å": 6.26, "neighbours": 2, "spins": "opposed", "J_meV": -0.19}]}, "structure": {"cell": {"a": 17.078, "b": 6.262, "c": 11.387, "beta": 114.94}, "sites": [["Na", "8f", 0.0882, 0.178, 0.0984], ["Mn", "8f", 0.1852, 0.3951, 0.8632], ["H", "8f", 0.0758, 0.2384, 0.528], ["H", "8f", 0.0943, 0.163, 0.4132], ["C", "8f", 0.0007, 0.3653, 0.8186], ["S", "8f", 0.2417, 0.1295, 0.3588], ["O", "8f", 0.0574, 0.1339, 0.4579], ["O", "8f", 0.0714, 0.3622, 0.676], ["O", "8f", 0.0732, 0.3647, 0.9131], ["O", "8f", 0.159, 0.2588, 0.3328], ["O", "8f", 0.227, 0.9482, 0.7237], ["O", "8f", 0.2309, 0.074, 0.9286]], "relaxed_in": "r²SCAN+U+rVV10 (U = 1.7 eV on Mn)", "starting_structure": "a measured one from the Crystallography Open Database"}, "ground_state": {"method": "r²SCAN+U+rVV10", "program": "dft", "energy_above_hull_meV_per_atom": 94, "magnetic_order": "antiferromagnetic"}, "notes_on_the_results": {"notes": ["They are fitted to E = −Σ J e·e over pairs of unit vectors, so a positive J favours parallel spins. There are 6 couplings, out to 6.3 Å, which take in those of longer bonds. The fit misses the energies by 0.00 meV per spin, where those energies span 4.0 meV per spin.", "All of one atom's couplings add up to: Mn +3.48 meV. In such a sum each counts as positive where it favours this order. In the model, parallel spins lie 4.0 meV per spin above this order, with the structure held.", "Cooled in UppASD, the model ends in a spiral or canted state, 0.17 meV per spin below this order. That gain is 9.0% of the cooled state's energy. In that state the Mn–Mn pairs at 5.34 Å that are opposed in this order have a mean cosine of −0.75, and the Mn–Mn pairs at 5.84 Å that are parallel in this order have a mean cosine of −0.66.", "In a classical Monte Carlo (UppASD) the cooled state orders at 5.8 K, against 15 K in mean field. Since that state isn't the collinear order that was calculated, neither of its temperatures is given as a value."]}, "run_times": {"this_property": ["r²SCAN+U+rVV10 single point, 12 runs (spin-polarised): from 17 s (48 atoms, 24 k-points) to 29 s (96 atoms, 12 k-points) on 16 vCPUs, summing to 4.7 min.", "UppASD, classical Heisenberg Monte Carlo temperature scan with the model's ground state (8 spins and 36 couplings per cell, supercells of some thousands of spins): 24 s on 16 vCPUs (AMD EPYC).", "Together these used 82 vCPU-minutes."]}}